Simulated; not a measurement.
{"formula": "NiH3IO6·6H2O", "space_group": "Pc", "property": "refractive index and optical absorption", "method": {"name": "r²SCAN+rVV10 by independent particles, moved to HSE06's gap, without excitons, local fields, phonons or spin–orbit coupling", "program": "dft", "known_error": "We have no test on magnets, and in our tests on 54 other crystals with direct gaps over 1.2 eV, it missed the refractive index measured below the gap by 3% on average."}, "notes": ["In a magnet one shift for all transitions is crude, and those within an ion's own shell, which colour many such crystals, are missing. If p, d or f levels of I form a band edge, spin–orbit coupling mixes them, which can brighten a weak or forbidden transition, though not one that parity forbids, and can shrink the spread between polarisations.", "The onsets share the error of HSE06's gap. In our tests on 44 magnetic insulators of 3d metals, HSE06 missed the measured gap, mostly an edge of absorption, by 0.7 eV on average, and was usually too wide.", "The remaining notes are on the crystal's structure and ground state.", "Without a U, the gap in r²SCAN+rVV10 of a compound with moments on an open d shell can be several times too narrow.", "r²SCAN+rVV10 can choose the wrong magnetic order, or give one to a crystal that really has none."], "caution": "The crystal's structure or ground state is in some doubt; see the notes after the results.", "structure": {"cell": {"a": 5.094, "b": 9.711, "c": 10.31, "beta": 116.9}, "sites": [["Ni", "2a", -0.0101, 0.2118, -0.001], ["H", "2a", -0.0081, 0.4205, 0.831], ["H", "2a", 0.032, 0.1177, 0.2477], ["H", "2a", 0.0417, 0.3672, 0.2723], ["H", "2a", 0.0494, 0.275, 0.7724], ["H", "2a", 0.2887, 0.01, 0.4893], ["H", "2a", 0.3094, 0.4305, 0.1427], ["H", "2a", 0.4542, 0.2965, 0.2305], ["H", "2a", 0.4615, 0.3307, 0.9367], ["H", "2a", 0.4988, 0.1344, 0.7686], ["H", "2a", 0.5349, 0.3827, 0.5767], ["H", "2a", 0.5349, 0.0999, 0.0715], ["H", "2a", 0.5363, 0.1853, 0.4129], ["H", "2a", 0.6906, 0.0025, 0.8389], ["H", "2a", 0.7259, 0.4371, 0.0023], ["H", "2a", 0.9888, 0.0116, 0.6464], ["I", "2a", 0.036, 0.2835, 0.4976], ["O", "2a", 0.0801, 0.3288, 0.8599], ["O", "2a", 0.1199, 0.1738, 0.6558], ["O", "2a", 0.2356, 0.1729, 0.4266], ["O", "2a", 0.2642, 0.3395, 0.1698], ["O", "2a", 0.3232, 0.0894, 0.0095], ["O", "2a", 0.3735, 0.3986, 0.6053], ["O", "2a", 0.6861, 0.1746, 0.3756], ["O", "2a", 0.6751, 0.3382, 0.9964], ["O", "2a", 0.7026, 0.1013, 0.8236], ["O", "2a", 0.8125, 0.4016, 0.542], ["O", "2a", 0.9288, 0.086, 0.1458], ["O", "2a", 0.932, 0.3991, 0.3244]], "relaxed_in": "r²SCAN+rVV10", "starting_structure": "a calculated one from the Materials Project"}, "values": {"refractive_index_at_long_wavelengths": 1.61, "electronic_permittivity": 2.58, "refractive_index_at_589_nm": 1.62, "refractive_index_at_589_nm_by_polarisation": {"perpendicular to the ab plane": 1.6, "along a": 1.62, "along b": 1.64}, "birefringence_at_long_wavelengths": 0.038, "birefringence_at_589_nm": 0.039, "abbe_number": 65, "onset_of_direct_absorption_at_1_per_μm_eV": 5.72, "onset_above_band_gap_eV": 1.41, "onset_of_direct_absorption_at_10_per_μm_eV": 6.62, "direct_absorption_at_589_nm_per_μm": 0, "efficiency_of_an_ideal_solar_cell_0.5_μm_thick_by_direct_absorption_percent": 0.0}, "ground_state": {"method": "r²SCAN+rVV10", "program": "dft", "energy_above_hull_meV_per_atom": 5, "magnetic_order": "ferromagnetic", "kind_of_order_is_decided_in_this_method": false}, "notes_on_the_results": {"notes": ["Every transition is moved up by 2.07 eV, which makes the least direct gap 4.33 eV, as in HSE06. That is also its band gap, to within 0.02 eV.", "The transition across r²SCAN+rVV10's least direct gap, at Γ, is forbidden or nearly so: its Kane energy 2|p|²/m is under 0.01 eV. The first transition at that point whose mean Kane energy is 1 eV or more lies 1.89 eV higher.", "Direct absorption that is under 1 per μm, but can still matter in a thick piece, begins at the least direct gap of 4.33 eV.", "Some polarisation reaches 1 per μm at 5.06 eV, and at 5.85 eV all of them do, a spread of 0.78 eV. The first polarisation lies along b and the last at 43° from c, 90° apart. In between, the strongest absorption falls back to 0.85 per μm, at 5.59 eV.", "Up to 11 eV, the mean ε₂, smoothed by 0.1 eV, has peaks of 0.94 at 7.3 eV and 0.66 at 8.8 eV.", "The remaining notes are on the crystal's structure and ground state.", "The magnetic order is undecided, since the lowest states are too close to rank with confidence."]}, "run_times": {"this_property": ["HSE06 single point with band energies (58 atoms, 16 k-points, bands at 4 k-points, spin-polarised): 47 s on 16 vCPUs (AMD EPYC).", "r²SCAN+rVV10 single point with independent-particle optics (58 atoms, 90 k-points, 45-point k-mesh for the optics, 257 bands, k·p interpolation between the k-points, spin-polarised): 5.1 min on 16 vCPUs (Intel Xeon).", "r²SCAN+rVV10 single point with independent-particle optics (58 atoms, 90 k-points, 1 k-point for the optics, 82 empty bands, spin-polarised): 5.2 min on 16 vCPUs (Intel Xeon).", "Together these used 3.0 vCPU-hours."]}}